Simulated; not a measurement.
{"formula": "CsMnP", "space_group": "P4/nmm", "property": "a calculation that gave no result", "of": {"calculation": "the peeling of one layer"}, "method": {"name": "the peeling of one layer, for the crystal as relaxed in r²SCAN+rVV10", "program": "The DFT code for the ground state"}, "notes": ["The remaining notes are on the crystal's structure and ground state.", "Without a U, the gap in r²SCAN+rVV10 of a compound with moments on an open d shell can be several times too narrow.", "r²SCAN+rVV10 can choose the wrong magnetic order, or give one to a crystal that really has none."], "caution": "Some of these results are doubtful; see the notes after them.", "structure": {"origin_choice": 2, "cell": {"a": 4.223, "c": 8.854}, "sites": [["Cs", "2c", 0.25, 0.25, 0.3483], ["Mn", "2a", 0.75, 0.25, 0], ["P", "2c", 0.25, 0.25, 0.8519]], "relaxed_in": "r²SCAN+rVV10", "starting_structure": "a calculated one from the Materials Project"}, "ground_state": {"method": "r²SCAN+rVV10", "program": "dft", "energy_above_hull_meV_per_atom": 0, "magnetic_order": "antiferromagnetic"}, "notes_on_the_results": {"notes": ["Those differ slightly, which adds to the error of any difference between the runs, and can by itself fail a check.", "One of the crystal's layers was to be taken out into vacuum, but the free layer's band gap or moments differ so much from the crystal's that its magnetic electrons may have settled in another state, so the two energies aren't compared.", "The remaining notes are on the crystal's structure and ground state.", "The crystal's relaxation moved far from the starting structure."]}, "run_times": {"this_calculation": ["r²SCAN+rVV10 single point (24 atoms, 128 k-points, spin-polarised): 18 s on 16 vCPUs (AMD EPYC).", "r²SCAN+rVV10 single point (6 atoms, 64 k-points, spin-polarised, cell with vacuum): 47 s on 4 vCPUs (AMD EPYC).", "r²SCAN+rVV10 single point (6 atoms, 64 k-points, spin-polarised, cell with vacuum): 40 s on 16 vCPUs (AMD EPYC).", "Together these used 19 vCPU-minutes."]}}